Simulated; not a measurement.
{"series": "Ions by the loss of F from WFₙ, in the gas", "what_changes": "the number of F ligands, n", "about": "These values are gathered from the members' own records, and the series may have further members that aren't given here. A pair of members is compared in the methods that have both. The methods disagree on it if two put it in opposite orders, each by more than any stated margin, and it's otherwise too close to tell if one is within that margin. Signs are counted likewise. A percentage is null where the mean size is within the margin. Agreement between methods doesn't show that they're right.", "quantities": [{"quantity": "the threshold at 0 K of dissociative attachment, with the electron on what is lost, in eV", "methods_and_checks": ["A threshold is the least energy that an electron has to bring for the parts at rest, with no barrier or resonance calculated, and a negative one means that the step gives out energy. Single points in PySCF, in a triple-zeta basis with diffuse functions (quadruple zeta for CCSD(T)), on ωB97X-D3(BJ) structures, with a shared spin–orbit shift and, unless the value is vertical, zero-point energy. A member may never have been made. Each ion has the lowest form that any start reached. Other isomers weren't searched for, and may lie lower. Thresholds of attachment aren't checked against measurements."], "members": [{"member": "e⁻ + WF → W + F⁻", "note": "The quintet of W lies too close to its septet to be sure of its spin.", "ωB97M-V": 2.12, "PBE0-D3(BJ)": 2.03, "r²SCAN-D4": 2.14, "B2GP-PLYP-D3(BJ)": 2.12, "CCSD(T)": 2.0}, {"member": "e⁻ + WF2 → WF + F⁻", "note": "The methods disagree on the spin of WF2: the singlet is lower in r²SCAN-D4, by up to 0.13 eV. The relaxed WF2 is taken as the triplet in every method. The methods disagree on the spin of WF2: the quintet is lower in r²SCAN-D4, by up to 0.09 eV. The relaxed WF2 is taken as the triplet in every method.", "ωB97M-V": 3.27, "PBE0-D3(BJ)": 2.8, "r²SCAN-D4": 2.74, "B2GP-PLYP-D3(BJ)": 3.19, "CCSD(T)": 3.05}, {"member": "e⁻ + WF3 → WF2 + F⁻", "note": "The methods disagree on the spin of WF2: the singlet is lower in r²SCAN-D4, by up to 0.13 eV. The relaxed WF2 is taken as the triplet in every method. The methods disagree on the spin of WF2: the quintet is lower in r²SCAN-D4, by up to 0.09 eV. The relaxed WF2 is taken as the triplet in every method. Its own record has more doubts.", "ωB97M-V": 1.77, "PBE0-D3(BJ)": 2.2, "r²SCAN-D4": 2.46, "B2GP-PLYP-D3(BJ)": 1.86, "CCSD(T)": 1.87}, {"member": "e⁻ + WF4 → WF3 + F⁻", "note": "The doublet of WF3 lies too close to its quartet to be sure of its spin.", "ωB97M-V": 2.17, "PBE0-D3(BJ)": 1.98, "r²SCAN-D4": 2.27, "B2GP-PLYP-D3(BJ)": 2.12, "CCSD(T)": 2.11}, {"member": "e⁻ + WF5 → WF4 + F⁻", "ωB97M-V": 1.25, "PBE0-D3(BJ)": 1.47, "r²SCAN-D4": 1.59, "B2GP-PLYP-D3(BJ)": 1.29, "CCSD(T)": 1.2}, {"member": "e⁻ + WF6 → WF5 + F⁻", "ωB97M-V": 1.58, "PBE0-D3(BJ)": 1.73, "r²SCAN-D4": 2.13, "B2GP-PLYP-D3(BJ)": 1.71, "CCSD(T)": 1.67}], "agreement": {"margin": 0.05, "all methods": {"on_each_member's_sign": {"agree": 6, "disagree": 0}, "on_each_pair's_order": {"agree": 11, "disagree": 2, "too_close_to_tell": 2}}, "PBE0-D3(BJ) against ωB97M-V": {"on_each_member's_sign": {"agree": 6, "disagree": 0}, "on_each_pair's_order": {"agree": 12, "disagree": 2, "too_close_to_tell": 1}, "mean_difference": 0.00833, "mean_absolute_difference_as_percent_of_the_mean_size": 12.7, "mean_absolute_difference_in_changes_between_members_as_percent_of_their_mean_size": 48.9}, "r²SCAN-D4 against ωB97M-V": {"on_each_member's_sign": {"agree": 6, "disagree": 0}, "on_each_pair's_order": {"agree": 11, "disagree": 2, "too_close_to_tell": 2}, "mean_difference": 0.195, "mean_absolute_difference_as_percent_of_the_mean_size": 18.3, "mean_absolute_difference_in_changes_between_members_as_percent_of_their_mean_size": 64.9}, "B2GP-PLYP-D3(BJ) against ωB97M-V": {"on_each_member's_sign": {"agree": 6, "disagree": 0}, "on_each_pair's_order": {"agree": 14, "disagree": 0, "too_close_to_tell": 1}, "mean_difference": 0.0217, "mean_absolute_difference_as_percent_of_the_mean_size": 3.2, "mean_absolute_difference_in_changes_between_members_as_percent_of_their_mean_size": 12.4}, "CCSD(T) against ωB97M-V": {"on_each_member's_sign": {"agree": 6, "disagree": 0}, "on_each_pair's_order": {"agree": 14, "disagree": 0, "too_close_to_tell": 1}, "mean_difference": -0.0433, "mean_absolute_difference_as_percent_of_the_mean_size": 5.3, "mean_absolute_difference_in_changes_between_members_as_percent_of_their_mean_size": 18.3}}}, {"quantity": "the threshold at 0 K of dissociative ionisation, in eV", "methods_and_checks": ["A threshold is the least energy that an electron has to bring for the parts at rest, with no barrier or resonance calculated, and a negative one means that the step gives out energy. Single points in PySCF, in a triple-zeta basis with diffuse functions (quadruple zeta for CCSD(T)), on ωB97X-D3(BJ) structures, with a shared spin–orbit shift and, unless the value is vertical, zero-point energy. A member may never have been made. Each ion has the lowest form that any start reached. Other isomers weren't searched for, and may lie lower. The check that follows covers only the members that are marked as within it. On 16 measured thresholds of dissociative ionisation (of halomethanes, three hydrides and three carbonyls), ωB97M-V is off by a mean of 0.25 eV (2.1%), which passes the limit of 3% that was set beforehand, as do its trends."], "members": [{"member": "e⁻ + WF → W⁺ + F + 2 e⁻", "note": "The spin–orbit shift, which is only rough for a transition metal's ions, is 0.21 eV for this value.", "ωB97M-V": 13.03, "PBE0-D3(BJ)": 13.07, "r²SCAN-D4": 13.34, "B2GP-PLYP-D3(BJ)": 13.0, "CCSD(T)": 12.98}, {"member": "e⁻ + WF2 → WF⁺ + F + 2 e⁻", "note": "The methods disagree on the spin of WF2: the singlet is lower in r²SCAN-D4, by up to 0.13 eV. The relaxed WF2 is taken as the triplet in every method. The methods disagree on the spin of WF2: the quintet is lower in r²SCAN-D4, by up to 0.09 eV. The relaxed WF2 is taken as the triplet in every method.", "ωB97M-V": 14.58, "PBE0-D3(BJ)": 14.1, "r²SCAN-D4": 14.12, "B2GP-PLYP-D3(BJ)": 14.47, "CCSD(T)": 14.39}, {"member": "e⁻ + WF3 → WF2⁺ + F + 2 e⁻", "note": "The doublet of WF3 lies too close to its quartet to be sure of its spin.", "ωB97M-V": 13.86, "PBE0-D3(BJ)": 13.78, "r²SCAN-D4": 13.87, "B2GP-PLYP-D3(BJ)": 13.79, "CCSD(T)": 13.75}, {"member": "e⁻ + WF4 → WF3⁺ + F + 2 e⁻", "note": "The methods disagree on the spin of WF3⁺: the triplet is lower in PBE0-D3(BJ) and B2GP-PLYP-D3(BJ), by up to 0.09 eV. The relaxed WF3⁺ is taken as the singlet in every method. In ωB97M-V, WF3⁺ is a mixture of spins (⟨S²⟩ is 0.47, against 0.00 for a pure singlet), and no energy is corrected for that.", "ωB97M-V": 13.88, "PBE0-D3(BJ)": 13.72, "r²SCAN-D4": 13.83, "B2GP-PLYP-D3(BJ)": 13.9, "CCSD(T)": 13.96}, {"member": "e⁻ + WF5 → WF4⁺ + F + 2 e⁻", "ωB97M-V": 13.65, "PBE0-D3(BJ)": 13.5, "r²SCAN-D4": 13.57, "B2GP-PLYP-D3(BJ)": 13.6, "CCSD(T)": 13.64}, {"member": "e⁻ + WF6 → WF5⁺ + F + 2 e⁻", "ωB97M-V": 14.09, "PBE0-D3(BJ)": 13.96, "r²SCAN-D4": 14.12, "B2GP-PLYP-D3(BJ)": 14.06, "CCSD(T)": 14.12}], "agreement": {"margin": 0.05, "all methods": {"on_each_member's_sign": {"agree": 6, "disagree": 0}, "on_each_pair's_order": {"agree": 13, "disagree": 1, "too_close_to_tell": 1}}, "PBE0-D3(BJ) against ωB97M-V": {"on_each_member's_sign": {"agree": 6, "disagree": 0}, "on_each_pair's_order": {"agree": 14, "disagree": 0, "too_close_to_tell": 1}, "mean_difference": -0.16, "mean_absolute_difference_as_percent_of_the_mean_size": 1.3, "mean_absolute_difference_in_changes_between_members_as_percent_of_their_mean_size": 31.5}, "r²SCAN-D4 against ωB97M-V": {"on_each_member's_sign": {"agree": 6, "disagree": 0}, "on_each_pair's_order": {"agree": 13, "disagree": 0, "too_close_to_tell": 2}, "mean_difference": -0.04, "mean_absolute_difference_as_percent_of_the_mean_size": 1.1, "mean_absolute_difference_in_changes_between_members_as_percent_of_their_mean_size": 46.6}, "B2GP-PLYP-D3(BJ) against ωB97M-V": {"on_each_member's_sign": {"agree": 6, "disagree": 0}, "on_each_pair's_order": {"agree": 14, "disagree": 0, "too_close_to_tell": 1}, "mean_difference": -0.045, "mean_absolute_difference_as_percent_of_the_mean_size": 0.4, "mean_absolute_difference_in_changes_between_members_as_percent_of_their_mean_size": 8.7}, "CCSD(T) against ωB97M-V": {"on_each_member's_sign": {"agree": 6, "disagree": 0}, "on_each_pair's_order": {"agree": 14, "disagree": 0, "too_close_to_tell": 1}, "mean_difference": -0.0417, "mean_absolute_difference_as_percent_of_the_mean_size": 0.6, "mean_absolute_difference_in_changes_between_members_as_percent_of_their_mean_size": 19.9}}}, {"quantity": "the threshold at 0 K of dissociative attachment, with the electron on what remains, in eV", "methods_and_checks": ["A threshold is the least energy that an electron has to bring for the parts at rest, with no barrier or resonance calculated, and a negative one means that the step gives out energy. Single points in PySCF, in a triple-zeta basis with diffuse functions (quadruple zeta for CCSD(T)), on ωB97X-D3(BJ) structures, with a shared spin–orbit shift and, unless the value is vertical, zero-point energy. A member may never have been made. Each ion has the lowest form that any start reached. Other isomers weren't searched for, and may lie lower. Thresholds of attachment aren't checked against measurements."], "members": [{"member": "e⁻ + WF → W⁻ + F", "ωB97M-V": 4.4, "PBE0-D3(BJ)": 4.49, "r²SCAN-D4": 4.73, "B2GP-PLYP-D3(BJ)": 4.46, "CCSD(T)": 4.24}, {"member": "e⁻ + WF2 → WF⁻ + F", "note": "The methods disagree on the spin of WF2: the singlet is lower in r²SCAN-D4, by up to 0.13 eV. The relaxed WF2 is taken as the triplet in every method. The methods disagree on the spin of WF2: the quintet is lower in r²SCAN-D4, by up to 0.09 eV. The relaxed WF2 is taken as the triplet in every method.", "ωB97M-V": 5.25, "PBE0-D3(BJ)": 4.98, "r²SCAN-D4": 5.05, "B2GP-PLYP-D3(BJ)": 5.3, "CCSD(T)": 5.05}, {"member": "e⁻ + WF3 → WF2⁻ + F", "note": "The methods disagree on the spin of WF2⁻: the doublet is lower in r²SCAN-D4, by up to 0.04 eV. The relaxed WF2⁻ is taken as the quartet in every method. The doublet of WF3 lies too close to its quartet to be sure of its spin.", "ωB97M-V": 4.16, "PBE0-D3(BJ)": 4.36, "r²SCAN-D4": 4.67, "B2GP-PLYP-D3(BJ)": 4.26, "CCSD(T)": 4.14}, {"member": "e⁻ + WF4 → WF3⁻ + F", "ωB97M-V": 4.25, "PBE0-D3(BJ)": 4.11, "r²SCAN-D4": 4.45, "B2GP-PLYP-D3(BJ)": 4.22, "CCSD(T)": 4.14}, {"member": "e⁻ + WF5 → WF4⁻ + F", "ωB97M-V": 2.55, "PBE0-D3(BJ)": 2.71, "r²SCAN-D4": 2.96, "B2GP-PLYP-D3(BJ)": 2.65, "CCSD(T)": 2.49}, {"member": "e⁻ + WF6 → WF5⁻ + F", "note": "CCSD(T) is unsure, since its triples move it by 0.60 eV for this value.", "ωB97M-V": 2.57, "PBE0-D3(BJ)": 2.71, "r²SCAN-D4": 3.29, "B2GP-PLYP-D3(BJ)": 2.79, "CCSD(T)": 2.62}], "agreement": {"margin": 0.05, "all methods": {"on_each_member's_sign": {"agree": 6, "disagree": 0}, "on_each_pair's_order": {"agree": 13, "disagree": 1, "too_close_to_tell": 1}}, "PBE0-D3(BJ) against ωB97M-V": {"on_each_member's_sign": {"agree": 6, "disagree": 0}, "on_each_pair's_order": {"agree": 13, "disagree": 1, "too_close_to_tell": 1}, "mean_difference": 0.03, "mean_absolute_difference_as_percent_of_the_mean_size": 4.3, "mean_absolute_difference_in_changes_between_members_as_percent_of_their_mean_size": 17.3}, "r²SCAN-D4 against ωB97M-V": {"on_each_member's_sign": {"agree": 6, "disagree": 0}, "on_each_pair's_order": {"agree": 13, "disagree": 1, "too_close_to_tell": 1}, "mean_difference": 0.328, "mean_absolute_difference_as_percent_of_the_mean_size": 10.2, "mean_absolute_difference_in_changes_between_members_as_percent_of_their_mean_size": 29.4}, "B2GP-PLYP-D3(BJ) against ωB97M-V": {"on_each_member's_sign": {"agree": 6, "disagree": 0}, "on_each_pair's_order": {"agree": 13, "disagree": 0, "too_close_to_tell": 2}, "mean_difference": 0.0833, "mean_absolute_difference_as_percent_of_the_mean_size": 2.4, "mean_absolute_difference_in_changes_between_members_as_percent_of_their_mean_size": 7.5}, "CCSD(T) against ωB97M-V": {"on_each_member's_sign": {"agree": 6, "disagree": 0}, "on_each_pair's_order": {"agree": 13, "disagree": 0, "too_close_to_tell": 2}, "mean_difference": -0.0833, "mean_absolute_difference_as_percent_of_the_mean_size": 2.6, "mean_absolute_difference_in_changes_between_members_as_percent_of_their_mean_size": 9.0}}}]}